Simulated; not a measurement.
{"formula": "Sc2O2BrCl", "space_group": "Pmm2", "property": "refractive index and optical absorption", "method": {"name": "r²SCAN+rVV10 by independent particles, moved to HSE06's gap, without excitons, local fields, phonons or spin–orbit coupling", "program": "dft", "known_error": "In our tests on 54 crystals with direct gaps over 1.2 eV, it missed the refractive index measured below the gap by 3% on average, while Abbe numbers were about a quarter too high, and absorption near the edge was often only half the measured."}, "notes": ["Local fields would lower the index and the absorption most for light polarised perpendicular to its layers. In our tests on four layered semiconductors, that index less the one within the layers was 0.2 to 0.6 too high, so a large birefringence may be half the real one, and a small one many times too small or of the wrong sign.", "The remaining notes are on the crystal's structure and ground state.", "The gap in r²SCAN+rVV10 is typically 20 to 30% too narrow, by our tests."], "values": {"refractive_index_at_long_wavelengths": 1.9, "electronic_permittivity": 3.61, "refractive_index_at_589_nm": 1.94, "refractive_index_at_589_nm_by_polarisation": {"along a": 2.02, "along b": 1.87, "along c": 1.94}, "birefringence_at_long_wavelengths": 0.136, "birefringence_at_589_nm": 0.152, "abbe_number": 33, "onset_of_direct_absorption_at_1_per_μm_eV": 5.15, "onset_above_band_gap_eV": 0.28, "onset_of_direct_absorption_at_10_per_μm_eV": 5.28, "direct_absorption_at_589_nm_per_μm": 0, "efficiency_of_an_ideal_solar_cell_0.5_μm_thick_by_direct_absorption_percent": 0.0}, "structure": {"cell": {"a": 3.504, "b": 3.938, "c": 8.383}, "sites": [["Sc", "1a", 0, 0, 0], ["Sc", "1d", 0.5, 0.5, 0.2224], ["O", "1b", 0, 0.5, 0.0763], ["O", "1c", 0.5, 0, 0.1464], ["Br", "1b", 0, 0.5, 0.4583], ["Cl", "1c", 0.5, 0, 0.7849]], "relaxed_in": "r²SCAN+rVV10", "starting_structure": "a calculated one from the Open Quantum Materials Database"}, "ground_state": {"method": "r²SCAN+rVV10", "program": "dft", "energy_above_hull_meV_per_atom": 11, "magnetic_order": "none"}, "notes_on_the_results": {"notes": ["Every transition is moved up by 1.07 eV, which makes the least direct gap 4.99 eV, as in HSE06. The band gap in HSE06 is 4.87 eV, and without phonons nothing is absorbed between the two.", "The transition across r²SCAN+rVV10's least direct gap, at Γ, is weak: its Kane energy 2|p|²/m is 0.15 eV, as a mean over polarisations (0.00 along a, 0.46 along b and 0.00 along c). The first transition at that point whose mean Kane energy is 1 eV or more lies 0.50 eV higher.", "Some polarisation reaches 1 per μm at 5.02 eV, and at 5.28 eV all of them do, a spread of 0.26 eV. By axis, it is first reached at 5.15 eV along a, 5.02 eV along b and 5.28 eV along c.", "Up to 12 eV, the mean ε₂, smoothed by 0.1 eV, has peaks of 1.3 at 5.5 eV, 4.3 at 6.5 eV, 5.1 at 8.9 eV and 3.8 at 10.9 eV.", "The onsets share the error of HSE06's gap. In our tests on crystals other than halides to which it gave 4 to 6 eV, HSE06 missed 14 measured band gaps by 0.4 eV on average, nearly always too narrow, and 28 edges of absorption by as much, either way."]}, "run_times": {"this_property": ["HSE06 single point with band energies (6 atoms, 64 k-points, bands at 1 k-point): 5 s on 16 vCPUs (AMD EPYC).", "r²SCAN+rVV10 single point with independent-particle optics (6 atoms, 144 k-points, 72-point k-mesh for the optics, 58 bands, k·p interpolation between the k-points): 27 s on 4 vCPUs (AMD EPYC).", "r²SCAN+rVV10 single point with independent-particle optics (6 atoms, 144 k-points, 1 k-point for the optics, 23 empty bands): 12 s on 4 vCPUs (AMD EPYC).", "Together these used 3.9 vCPU-minutes."]}}